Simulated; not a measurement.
{"formula": "ZrIr2Zn", "space_group": "Fm-3m", "property": "optical response and colour of a metal", "method": {"name": "r²SCAN", "program": "dft", "known_error": "In our tests on 21 metals, its reflectance near 633 nm missed the measured one by 4 percentage points in the median, but by 19 to 28 in copper, TiN and AuAl₂, and in an earlier test by 38 in VN."}, "notes": ["The spectrum is that of independent particles, without local fields or spin–orbit coupling. The free electrons' damping isn't calculated, but taken as 0.1 eV. The transitions between bands are smeared by 0.1 eV, and their lifetimes, which would smooth peaks and dips, are left out.", "A reflectance is a flat surface's at normal incidence, and the colour is that of its mirror reflection in daylight. They and ε are means over polarisations. The film is free-standing and has that mean ε, and the sunlight is AM1.5G. The sphere is far smaller than the wavelength, and a value for a range is a mean over photon energy. The dip is the lowest clear local minimum from 390 to 750 nm, and its place is only rough.", "The lowest plasmon is taken as the first energy at which ε₁ rises through zero with an ε₂ under 2, or under 5 if that zero is sharp. The strongest peak of energy loss can lie far higher. Over 8 eV ε₁ often grazes zero, so the plasmon can be many eV wide, and another zero could have counted. Its energy hasn't been tested against measurement."], "values": {"unscreened_plasma_energy_of_free_electrons_eV": 2.12, "lowest_plasmon_eV": 14.75, "interband_onset_eV": null, "reflectance_percent": {"450 nm": 48, "550 nm": 44, "633 nm": 63, "650 nm": 64}, "permittivity_at_633_nm": {"ε1": -8.4, "ε2": 22}, "dip_in_reflectance": {"wavelength_nm": 520, "reflectance_percent": 36}, "interband_ε2": {"0.5 eV": 56, "0.75 eV": 47, "1 eV": 45, "1.25 eV": 41, "1.5 eV": 41, "2 eV": 20, "3 eV": 17, "5 eV": 14}, "plasmonic_quality_−ε1/ε2_at_633_nm": 0.38, "colour_CIELAB": {"L*": 75, "a*": 17, "b*": 2, "C*": 17}, "sunlight_absorbed_by_an_opaque_piece_percent": 43, "daylight_through_a_10_nm_film_percent": 33, "absorption_of_a_small_sphere_in_water_um2_per_um3": {"400 to 700 nm": 13, "700 to 1350 nm": 3.2}, "mean_interband_ε2_from_800_to_2500_nm": 45}, "structure": {"cell": {"a": 6.302}, "sites": [["Zr", "4a", 0, 0, 0], ["Ir", "8c", 0.25, 0.25, 0.25], ["Zn", "4b", 0.5, 0.5, 0.5]], "relaxed_in": "r²SCAN", "starting_structure": "a calculated one from the Materials Project"}, "ground_state": {"method": "r²SCAN", "program": "dft", "energy_above_hull_meV_per_atom": 0, "magnetic_order": "none"}, "notes_on_the_results": {"notes": ["The mean ε₁ first rises through zero at 0.19 eV, but with an ε₂ of 103 that is too damped to count as a plasmon. The lowest zero that is sharp, or has little loss, is the plasmon at 14.75 eV.", "Up to 8 eV, the mean ε₂ of the transitions between bands has a local peak of 22 at 3.9 eV. It is already over 1 at 0.3 eV, the lowest energy that is looked at, so no onset is given. A clear window, in which it stays under 1 just above the plasmon, is looked for only where the plasmon lies under 5 eV.", "Between 0.5 and 5 eV, a small sphere of it in water absorbs with its most prominent peak at 2.25 eV, where its cross-section for each volume is 20 μm² per μm³ and ε is −0.22 + 11i. By 5 eV that cross-section has risen further, to 36. The sphere's plasmon needs ε₁ near −3.5 and a small ε₂."]}, "run_times": {"this_property": ["r²SCAN single point with independent-particle optics (4 atoms, 1,024 k-points, 35 empty bands): 4.6 min on 4 vCPUs (AMD EPYC)."]}}